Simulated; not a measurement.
{"formula": "Y8P3Te3S", "space_group": "R-3m", "property": "Bader charges", "method": {"name": "r²SCAN+rVV10, with Bader's analysis of the density", "program": "our DFT code", "known_error": "In our tests on over 100 crystals, our DFT code's and VASP's mean charges of an element differed by 0.01 e in the median, and by about 0.3 e at most, in perchlorates, where our DFT code's match a calculation with all the electrons."}, "notes": ["Sites are numbered by element in the order of the structure's list, and are given only where an element's atoms differ by 0.05 e or more.", "A Bader charge is not an oxidation state: in a salt it's usually smaller, and in an alloy it also counts how the atoms share the space.", "Our own script averages the atoms' charges, and gives any maximum of the density on a bond between two like atoms of a non-metal or metalloid to those atoms.", "Electrons between the atoms, as in an electride, count as an atom's unless the density has a maximum there.", "The values leave out spin–orbit coupling."], "values": {"mean_charges_e": {"Y": 1.61, "P": -2.22, "Te": -1.52, "S": -1.67}, "charges_of_unlike_sites_e": {"Y1": 1.74, "Y2": 1.57}, "mean_basin_volumes_Å3": {"Y": 18.6, "P": 32.3, "Te": 40.3, "S": 28.4}}, "structure": {"cell": {"a": 8.119, "c": 20.764}, "sites": [["Y", "6c", 0, 0, 0.2362], ["Y", "18h", 0.1633, 0.8367, 0.0946], ["P", "9d", 0.5, 0, 0.5], ["Te", "9e", 0.5, 0, 0], ["S", "3b", 0, 0, 0.5]], "relaxed_in": "r²SCAN+rVV10", "starting_structure": "a calculated one from the Alexandria database"}, "ground_state": {"method": "r²SCAN+rVV10", "program": "our DFT code", "energy_above_hull_meV_per_atom": 64, "magnetic_order": "none"}, "run_times": {"this_property": ["Our DFT code, r²SCAN+rVV10 single point with Bader charges (15 atoms, 6×6×6 k-mesh): 18 s on 16 vCPUs (Intel Xeon)."]}}